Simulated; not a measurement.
{"formula": "MgTi3V5O16", "space_group": "P1", "property": "relaxed structure and formation energy", "method": {"name": "r²SCAN", "program": "dft", "known_error": "On oxides and halides in our tests, it missed measured formation enthalpies by 0.07 eV per atom and volumes by 1% on average. Its competing phases and elements may have used any of our builds. Put on one zero, their energies agreed within 0.13 meV per atom in nine of ten, but about one magnetic run in fifty ended in another state."}, "notes": ["A learned potential took the relaxation's first steps, and DFT finished it. No distortion of lower symmetry was looked for, except any that an order of spins or orbitals brings, so the crystal may be unstable against one.", "The hull is built from a list of measured and predicted phases of these elements, in the same method. Most of those were relaxed by a learned potential and then loosely by DFT, which in a few left the potential's cell as it was.", "In our tests the cohesive energies of 22 transition metals missed by 0.4 eV per atom on average, and a compound carries its elements' errors in proportion.", "A label such as Ti1 counts that element's sites, in the structure's order.", "The formation energy is relative to hcp Mg, ω-Ti (lower in r²SCAN than its usual form), bcc V and O₂ molecules.", "Without a U, r²SCAN can turn an insulating oxide or halide with moments into a metal.", "r²SCAN can give a metal moments that are too large, or that the real one lacks, and can choose the wrong order."], "caution": "Some of these results are doubtful; see the notes after them.", "structure": {"cell": {"a": 5.853, "b": 5.844, "c": 9.04, "alpha": 89.39, "beta": 88.79, "gamma": 60.78}, "sites": [["Mg", "1a", -0.0009, -0.0037, -0.0072], ["Ti", "1a", 0.5046, -0.0052, 0.8119], ["Ti", "1a", 0.8631, 0.7948, 0.3381], ["Ti", "1a", 1.0037, 0.5052, 0.8124], ["V", "1a", 0.0191, 1.0102, 0.5906], ["V", "1a", 0.3348, 0.3258, 0.1046], ["V", "1a", 0.3474, 0.8248, 0.3138], ["V", "1a", 0.5061, 0.4955, 0.8126], ["V", "1a", 0.8166, 0.3218, 0.325], ["O", "1a", 0, 0.9842, 0.209], ["O", "1a", 0.0096, 0.4721, 0.2189], ["O", "1a", 0.148, 0.1304, 0.4505], ["O", "1a", 0.1513, 0.7008, 0.4489], ["O", "1a", 0.1928, 0.1822, 0.9512], ["O", "1a", 0.187, 0.6217, 0.9498], ["O", "1a", 0.3245, 0.8382, 0.7154], ["O", "1a", 0.3391, 0.3233, 0.7085], ["O", "1a", 0.4983, 0.4816, 0.2153], ["O", "1a", 0.4805, 0.9973, 0.2146], ["O", "1a", 0.6258, 0.1856, 0.9502], ["O", "1a", 0.6645, 0.654, 0.4262], ["O", "1a", 0.6735, 0.6661, 0.9209], ["O", "1a", 0.7199, 0.135, 0.4492], ["O", "1a", 0.8552, 0.3117, 0.7166], ["O", "1a", 0.8473, 0.8375, 0.7116]], "relaxed_in": "r²SCAN", "before_relaxation": {"source": "a calculated one from the Alexandria database", "space_group": "P1", "cell": {"a": 5.912, "b": 5.948, "c": 9.375, "alpha": 89.69, "beta": 89.23, "gamma": 60.39}, "sites": [["Mg", "1a", 0, 0, 0], ["Ti", "1a", 0.4952, 0.003, 0.8104], ["Ti", "1a", 0.8655, 0.7809, 0.3281], ["Ti", "1a", 0.9991, 0.5162, 0.8213], ["V", "1a", 0.0135, 0.9958, 0.5889], ["V", "1a", 0.3402, 0.3251, 0.1043], ["V", "1a", 0.3452, 0.8309, 0.3154], ["V", "1a", 0.5182, 0.493, 0.8136], ["V", "1a", 0.8174, 0.3124, 0.3321], ["O", "1a", 0.0006, 0.9867, 0.2092], ["O", "1a", 0.0048, 0.4763, 0.2177], ["O", "1a", 0.1476, 0.1306, 0.4443], ["O", "1a", 0.1517, 0.7007, 0.4403], ["O", "1a", 0.188, 0.1856, 0.9474], ["O", "1a", 0.193, 0.6264, 0.9457], ["O", "1a", 0.3323, 0.8358, 0.7195], ["O", "1a", 0.3339, 0.3329, 0.7152], ["O", "1a", 0.5, 0.4867, 0.2183], ["O", "1a", 0.5013, 0.9836, 0.217], ["O", "1a", 0.6291, 0.1841, 0.9465], ["O", "1a", 0.6691, 0.6527, 0.4256], ["O", "1a", 0.6703, 0.6682, 0.9221], ["O", "1a", 0.715, 0.1337, 0.4474], ["O", "1a", 0.8305, 0.3339, 0.7192], ["O", "1a", 0.8413, 0.8353, 0.7183]]}}, "values": {"formation_energy_eV_per_atom": -2.863, "energy_above_hull_meV_per_atom": 79, "cohesive_energy_eV_per_atom": 6.25, "band_gap_eV": 0.0, "states_at_fermi_level_per_eV_per_atom": 0.13, "unenhanced_sommerfeld_coefficient_mJ_per_K2_per_mol_of_atoms": 0.31, "density_g_per_cm3": 4.18, "volume_Å3_per_atom": 10.79, "magnetic_order": "ferromagnetic", "kind_of_order_is_decided_in_this_method": false, "net_moment_μB_per_formula_unit": 7.0, "dimensions_of_bonding": 3, "is_polar": true, "nearest_neighbours_Å": {"V–O": 1.77, "Ti–O": 1.82, "Mg–O": 1.95}, "neighbours": {"Mg": "4 O at 1.95 Å [MgO₄, with angles of 100 to 117°]", "Ti1 and Ti3": "6 O at 1.92 to 2.08 Å [TiO₆ octahedron, angles 78 to 104°]", "Ti2": "6 O (5 at 1.82 to 2.01 and 1 at 2.27 Å) [TiO₆ octahedron, uneven bonds, angles 77 to 109°]", "V1, V3 and V5": "6 O at 1.77 to 2.06 Å [VO₆ octahedron, uneven bonds, angles 77 to 105°]", "V2 and V4": "6 O at 1.91 to 2.06 Å [VO₆ octahedron, angles 78 to 106°]", "O1, O6 and O11": "1 Mg at 1.95 Å, 1 Ti at 1.99 to 2.04 Å and 2 V at 2.02 to 2.06 Å", "O2, O7 and O15": "2 V at 1.92 to 1.97 Å and 1 Ti at 1.93 to 1.97 Å", "O3": "3 V (1 at 1.77, 1 at 2.01 and 1 at 2.06 Å)", "O4, O12 and O14": "1 Ti at 1.82 to 2.01 Å and 2 V at 1.82 to 2.04 Å", "O5": "1 Mg at 1.95 Å, 1 V at 2.02 Å and 2 Ti at 2.02 and 2.08 Å", "O8, O13 and O16": "2 Ti at 1.92 to 1.96 Å and 1 V at 1.97 to 2.04 Å", "O9": "3 V (1 at 1.91, 1 at 1.92 and 1 at 1.97 Å)", "O10": "2 V at 1.77 and 1.95 Å (135° apart) and 1 Ti at 2.27 Å"}, "shortest_distances_of_other_pairs_Å": {"V–V": 2.88, "Ti–V": 2.91, "Ti–Ti": 2.93, "Mg–Ti": 3.3, "Mg–V": 3.37}, "lowest_mixture_of_other_formulas": [{"formula": "V5O9", "space_group": "P-1", "share_of_atoms": 0.56, "formation_energy_eV_per_atom": -2.67}, {"formula": "MgTi2O5", "space_group": "Cmcm", "share_of_atoms": 0.32, "formation_energy_eV_per_atom": -3.275, "structure_is_from": "the Materials Project"}, {"formula": "TiO2", "space_group": "I4_1/amd", "share_of_atoms": 0.12, "formation_energy_eV_per_atom": -3.326, "structure_is_from": "the Materials Project"}], "energy_above_that_mixture_meV_per_atom": 79}, "notes_on_the_results": {"notes": ["The states at the Fermi level are averaged over about 0.1 eV. Its bands overlap so little that this average may be what gives it most of them, so they and the Sommerfeld coefficient are only rough.", "Through its 4 O, Mg shares corners with 5 Ti and 7 V. Through their 6 O, Ti1 and Ti3 each share edges with 2 Ti and 3 V, and corners with 2 Mg and 2 V. Through its 6 O, Ti2 shares edges with 5 V, and corners with 1 Mg and 2 V. Through its 6 O, each V shares edges with 1 to 4 Ti and 1 to 3 V, and corners with 0 to 3 Mg, 0 to 4 Ti and 2 to 4 V (V–O–V 130 to 135°).", "The TiO₂ in the mixture lies 14 meV per atom below its usual form, which is in space group P4_2/mnm (COD 9001681).", "No other structure of this formula was found to lie lower.", "The magnetic order is undecided, since the lowest states are too close to rank with confidence.", "Any gap is under 0.05 eV, as the valence and conduction bands touch or nearly do. They are at most 0.03 eV apart."]}, "run_times": {"relaxation_and_ground_state": ["The learned potential PET-OMat, first guess at the structure, which DFT may not use (25 atoms): 32 s on 4 vCPUs (AMD EPYC).", "r²SCAN single point, 61 runs: from 20 s (25 atoms, 108 k-points, light settings) to 11 min (50 atoms, 240 k-points, spin-polarised) on 16 vCPUs, summing to 2.2 h.", "r²SCAN relaxation, 9 runs (spin-polarised): from 2.0 min (25 atoms, 75 k-points, 17 steps) to 12 min (25 atoms, 168 k-points, 17 steps) on 16 vCPUs, summing to 66 min.", "r²SCAN single point with band energies, 3 runs (25 atoms, 480 k-points, spin-polarised): from 4.8 min (bands at 430 k-points) to 6.4 min (bands at 15 k-points) on 16 vCPUs (Intel Xeon), summing to 17 min.", "Together these used 58 vCPU-hours."]}}